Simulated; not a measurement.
{"film": "amorphous InGaZnO₄ of low density (5.24 g/cm³)", "defect": "an oxygen vacancy", "method": "Plane-wave PAW DFT in VASP 6.6.1, with the potentials In_d, Ga_d_GW, Zn, O and H, at 450 eV, in a periodic amorphous cell of about 72 metal atoms, made self-consistent at the one k-point (¼, ¼, ¼). Each run begins with a rough one in PBEsol, which in a charged cell gives a BRMIX warning, as it starts from neutral atoms. Every run is a single point at a structure that r²SCAN relaxed in our DFT code, in a cell that a learned potential had quenched. A defect's structure is a minimum from a search about one site. It needn't be the lowest there, nor its charge the stable one. The cell has one defect for about 100 O, and a uniform background cancels any charge. Its O are matched to the perfect film's by the least movement, which also names any vacant site, and a distance from the defect is from the nearest of that site and its H. r²SCAN and LAK are meta-GGAs, and HSE06 is a screened hybrid. A shift is a core electron's binding energy, as XPS sees it, less its element's mean in the perfect cell. An initial-state shift has no hole, and is that of the depth of r²SCAN's 1s level, for the metals too. A shift with the hole comes from the cost in total energy of taking an electron from one atom's O 1s, In 3d, Ga 2p or Zn 2p shell and out of the cell, while the valence electrons relax, without spin, and the atoms and the other core electrons are held. That cost less the 1s level's depth is set against its mean over eight O, or two atoms of that metal, drawn at random from the perfect cell, and the difference is added to the initial-state shift. A defect's cell is aligned with the perfect one on the levels of the half of the atoms that lie furthest from the defect. The atoms described are any hydroxyl's O, the nearest metal to any H on metal and, where electrons are trapped, the nearby metal or pair of metals whose spheres gain most s electrons in r²SCAN. Beside an H, those must also match the metals that hold the electrons in our DFT code. If that leaves no O or no metal, the most changed one is added, which is that within 4 Å whose 1s level the defect moves most, up or down. In, Ga and Zn count as bonded to O within 2.65, 2.35 and 2.5 Å, and to H within 2.45, 2.2 and 2.25, and H to O within 1.3.", "film's_making": "The film is modelled by 8 cubic, periodic and stoichiometric cells of 168 atoms, with no surface and no hydrogen of their own. A learned potential cooled each from a melt, at 10 K/ps from 1,900 to 700 K, in a swollen box that it then released, which left it less dense, with wider voids. r²SCAN relaxed the cells to zero pressure, though a cube keeps a shear stress of about 1 GPa, and aged them: it put a vacancy (neutral, and +2) or a proton at each O, or a hydride beside each metal atom, relaxed, undid that and relaxed again, and kept any form that was over 0.04 eV lower with no O–O or metal–metal bond. A wider search can still find lower ones. A sputtered or ALD film isn't made so, and its structure may differ.", "known_errors": "An initial-state shift can have the wrong sign beside a defect: in our first 450 or so defects, r²SCAN's hole added 0.4 to 1.0 eV at a hydroxyl, and took 0.3 to 1.0 eV from a metal with trapped electrons, 0.2 ± 0.1 from a hydride's metal and 0.1 ± 0.2 from an O beside a vacancy. Beside a charged defect that was alone, with no free carriers, the shifts would be roughly 0.2 eV higher for each positive charge and lower for each negative one, which can be 100% of them, and that isn't added. The few drawn atoms leave the zero of the shifts with a hole unsure by about 0.04 eV, or 8% of a shift of 0.5 eV. In five defects' cells, a cutoff of 600 eV or four k-points moved r²SCAN's shifts by at most 0.01 eV, or 2% of their mean size. Between gases, such shifts were within about 5% of those of PySCF with all electrons, though each metal had only two or three gases. No larger cell was tried, and no second code has repeated a film.", "lab_check": "Against hydroxyls' measured O 1s shifts in eight crystalline hydroxides and oxyhydroxides, r²SCAN's were 14% (0.16 eV) off on average, mostly too small, which passes our bar of 25%. LAK's and HSE06's were 12% off. In amorphous InGaZnO₄, ZnGa₂O₄ and ZnAl₂O₄, seven separations of O 1s from a metal's line, less the same in that metal's own oxide, were 92% (0.23 eV) off in r²SCAN, which misses that bar, though the sources themselves scatter by 0.1 to 0.3 eV. The shifts of metal–metal bonds in GaSe and InSe had the right sign and were 33% too small, but are too few for a test. No shift at a vacancy or a hydride was checked.", "series": "XPS shifts: oxygen vacancies in amorphous InGaZnO₄ of low density (5.24 g/cm³)", "cell": {"name": "cell 8, site 75", "atoms_with_no_defect": "In24 Ga24 Zn24 O96", "side_Å": 13.34, "film's_density_g/cm³": 5.24}, "charge": "0", "metals_about_the_vacant_site_in_the_perfect_film": "Ga2Zn", "atoms_within_4_Å_of_the_defect_or_described_below,_by_their_numbers_in_this_cell,_xyz_in_Å": "the vacant site: 0.00 0.00 0.00; Ga 28: -0.45 -0.49 -1.14; Ga 25: 1.25 -0.18 0.73; O 162: -2.34 -0.33 -0.79; O 138: -0.04 0.32 -2.76; O 108: 1.05 -0.64 2.51; O 150: -0.21 -2.34 -1.64; O 75: 2.48 -1.51 -0.07; O 137: -1.76 2.41 0.15; O 157: 2.62 1.15 1.06; Zn 71: -2.81 0.98 0.98; O 145: -2.92 -0.15 2.52; Ga 30: 1.54 -2.96 -1.95; In 2: 1.97 0.32 -3.34", "atoms": [{"line": "O 1s of atom 138", "is": "the most changed O within 4 Å", "neighbours_(and_how_many_O_each_metal_has)": "Ga at 1.86 Å (3 O), Zn at 1.99 Å (4 O), In at 2.09 Å (5 O)", "from_the_defect_Å": 2.78, "in_the_perfect_film": "Ga at 1.81 Å (4 O), Zn at 2.01 Å (4 O), In at 2.08 Å (5 O)", "moved_from_there_Å": 0.32, "initial-state_shift_in_r²SCAN_eV": -0.41, "of_which_the_change_from_the_perfect_film_eV": -0.21, "shift_with_the_hole_eV": {"r²SCAN": -0.47, "LAK": -0.48, "HSE06": -0.51}}, {"line": "Ga 2p of atom 25", "is": "a metal with a share of the trapped electrons", "neighbours": "O at 1.85, 1.93 and 1.98 Å; nearest metal Ga at 2.55 Å", "from_the_defect_Å": 1.46, "in_the_perfect_film": "O at 1.80, 1.81, 1.88 and 1.88 Å; nearest metal Zn at 3.06 Å", "moved_from_there_Å": 0.35, "s_electrons_gained_in_r²SCAN": 0.1, "initial-state_shift_in_r²SCAN_eV": -0.09, "of_which_the_change_from_the_perfect_film_eV": 0.3, "shift_with_the_hole_eV": {"r²SCAN": -0.52, "LAK": -0.51, "HSE06": -0.56}}, {"line": "Ga 2p of atom 28", "is": "a metal with a share of the trapped electrons", "neighbours": "O at 1.86, 1.93 and 1.93 Å; nearest metal Ga at 2.55 Å", "from_the_defect_Å": 1.32, "in_the_perfect_film": "O at 1.81, 1.84, 1.86 and 1.88 Å; nearest metal Zn at 2.86 Å", "moved_from_there_Å": 0.53, "s_electrons_gained_in_r²SCAN": 0.07, "initial-state_shift_in_r²SCAN_eV": 0.0, "of_which_the_change_from_the_perfect_film_eV": 0.14, "shift_with_the_hole_eV": {"r²SCAN": -0.41, "LAK": -0.43, "HSE06": -0.45}}], "other_atoms_within_4_Å": {"columns": "the atom (and its neighbours), its distance from the defect in Å, its initial-state shift in r²SCAN, and the change in that from the perfect film, in eV", "rows": ["O 162 (Ga2Zn2) 2.49 0.36 0.01", "O 108 (GaZn2) 2.79 -0.76 0.18", "O 150 (InGa2) 2.87 -0.18 -0.13", "O 75 (Ga2Zn) 2.90 0.01 -0.10", "O 137 (GaZn2) 2.98 -0.06 0.09", "O 157 (Ga2Zn) 3.05 -0.17 -0.15", "Zn 71 (5 O, was 4 O) 3.13 0.02 0.10", "O 145 (Ga2Zn) 3.86 0.17 0.01", "Ga 30 (4 O) 3.86 0.00 -0.04", "In 2 (5 O) 3.89 -0.41 -0.06"]}, "initial-state_shifts_in_r²SCAN_of_the_cell's_95_O": {"mean_change_from_the_perfect_film_of_the_8_within_4_Å_eV": -0.04, "greatest_eV": {"here": 0.82, "at_the_same_sites_in_the_perfect_film": 0.76}, "number_over_+0.8_eV": {"here": 1, "at_the_same_sites_in_the_perfect_film": 0}}, "mean_seconds_for_one_hole_on_16_vCPUs,_with_the_last_two_starting_from_r²SCAN's_orbitals": {"the start in PBEsol": 283, "r²SCAN": 500, "LAK": 499, "HSE06": 2821}, "run_times": ["r²SCAN ground state, with core levels and field gradients, in VASP, 2 runs (167 to 168 atoms): 573 to 1,527 s each on 16 vCPUs (AMD EPYC).", "single points with a core hole in r²SCAN, then LAK, then HSE06, in VASP, 3 runs (167 atoms): 3,128 to 5,342 s each on 16 vCPUs (AMD EPYC).", "LAK ground state, with core levels and field gradients, in VASP (167 atoms): 678 s on 16 vCPUs (AMD EPYC).", "HSE06 ground state, with core levels and field gradients, in VASP (167 atoms): 2,646 s on 16 vCPUs (AMD EPYC)."]}